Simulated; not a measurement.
{"formula": "NpPuI6", "space_group": "C2/c", "property": "relaxed structure and formation energy", "method": {"name": "r²SCAN+rVV10", "program": "dft", "known_error": "On compounds of Pa to Cm in our tests, with or without rVV10, it missed over 50 measured formation enthalpies by 0.07 to 0.08 eV per atom and 147 volumes by 2.2% on average. Its competing phases and elements may have used any of our builds."}, "notes": ["The values with spin–orbit coupling rest on a further run, with no atom moved and the spins started along c. All the others leave it out. With Pa to Cm we haven't tested the coupling's effect on the formation energy against measurement, and it can differ much between functionals and between programs.", "In our tests the cohesive energies of Th to Cm missed by up to 1 eV per atom.", "The density takes Pu's mass number as 244.", "A label such as I1 counts that element's sites, in the structure's order.", "Through its 6 I, Np shares edges with 3 Pu. Through its 6 I, Pu shares edges with 3 Np.", "Our list of phases has no other structure of this formula, so none was compared.", "A partly filled 5f shell has several states in r²SCAN, and a calculation can end in one that is up to 0.1 eV per atom above the lowest, with another gap and another ranking of the magnetic orders.", "The moments on neptunium and plutonium are the spins alone, without the orbital moment, which opposes the spin and is usually as large or larger. The real moments on neptunium and plutonium, and their order, may be quite different, or they may vanish. With five 5f electrons plutonium's real moment is about 1 μB at most, and with six it is zero, so a larger spin here doesn't mean a larger real moment.", "Neptunium and plutonium have no stable isotopes, so this crystal is radioactive.", "With spin–orbit coupling a gap in r²SCAN+rVV10 is usually too narrow, so it needn't be nearer the real one than the gap without.", "r²SCAN+rVV10 can choose the wrong magnetic order, or give one to a crystal that really has none."], "caution": "Some of these results are doubtful; see the notes after them.", "values": {"formation_energy_eV_per_atom": -1.392, "energy_above_hull_meV_per_atom": 33, "cohesive_energy_eV_per_atom": 3.56, "band_gap_eV": 0.78, "gap_is_direct": false, "least_direct_gap_eV": 0.81, "density_g_per_cm3": 5.73, "volume_Å3_per_atom": 45.04, "magnetic_order": "ferromagnetic", "kind_of_order_is_decided_in_this_method": false, "net_moment_μB_per_formula_unit": 9.0, "formation_energy_with_spin_orbit_eV_per_atom": -1.337, "band_gap_with_spin_orbit_eV": 0.59, "dimensions_of_bonding": 2, "is_polar": false, "nearest_neighbours_Å": {"Pu–I": 3.09, "Np–I": 3.11}, "neighbours": {"Np": "6 I at 3.11 Å [NpI₆ octahedron]", "Pu": "6 I (2 at 3.09, 2 at 3.10 and 2 at 3.11 Å) [PuI₆ octahedron]", "I1": "1 Pu at 3.11 Å and 1 Np at 3.11 Å", "I2": "1 Pu at 3.09 Å and 1 Np at 3.11 Å", "I3": "1 Pu at 3.10 Å and 1 Np at 3.11 Å"}, "lowest_mixture_of_other_formulas": [{"formula": "NpI3", "space_group": "Cmcm", "share_of_atoms": 0.5, "formation_energy_eV_per_atom": -1.425, "structure_is_from": "the Materials Project"}, {"formula": "PuI3", "space_group": "Cmcm", "share_of_atoms": 0.5, "formation_energy_eV_per_atom": -1.423, "structure_is_from": "the Materials Project"}], "energy_above_that_mixture_meV_per_atom": 33}, "structure": {"cell": {"a": 7.657, "b": 13.512, "c": 14.148, "beta": 100.02}, "sites": [["Np", "4e", 0, 0.0846, 0.25], ["Pu", "4e", 0, 0.4166, 0.25], ["I", "8f", 0.1124, 0.2508, 0.1207], ["I", "8f", 0.1261, 0.0813, 0.6249], ["I", "8f", 0.1238, 0.4188, 0.6243]], "relaxed_in": "r²SCAN+rVV10", "before_relaxation": {"source": "a guess, made by putting other elements into another crystal's structure, and relaxing or resizing it with learned potentials", "space_group": "C2/c", "cell": {"a": 7.929, "b": 13.702, "c": 15.738, "beta": 100.89}, "sites": [["Np", "4e", 0, 0.0827, 0.25], ["Pu", "4e", 0, 0.4163, 0.25], ["I", "8f", 0.0949, 0.2489, 0.1324], ["I", "8f", 0.1343, 0.0716, 0.6332], ["I", "8f", 0.1352, 0.428, 0.634]]}}, "notes_on_the_results": {"notes": ["DFT reaches this structure both by itself and after a learned potential has taken the relaxation's first steps. No distortion of lower symmetry was looked for, except any that an order of spins or orbitals brings, so the crystal may be unstable against one.", "The hull is built from a list of measured and predicted phases of these elements, in the same method. Most of those were relaxed by a learned potential and then loosely by DFT, which in a few left the potential's cell as it was. Where a further search of such a phase's structure and magnetic order ended lower and lowers the hull, that result counts.", "The strongest bonds, judged by their lengths, form layers, and the shortest contact between those is I–I at 4.27 Å.", "The formation energy is relative to α-Np, distorted δ-Pu (not its usual form, antiferromagnetic in r²SCAN+rVV10, unlike the real metal) and solid I₂.", "The magnetic order is undecided, since the lowest states are too close to rank with confidence.", "The gap depends on the order: in r²SCAN+rVV10 and on the same k-points, another state, with opposed spins and no net moment, has a gap that is 0.11 eV wider.", "The magnetic order is in doubt, since the runs that ranked the orders may have filled the orbitals differently.", "The band gap is indirect, from Γ to the zone-boundary point k = (0.5, 0.5, −0.5). Both edges of the gap belong to the majority spin. The least direct gap within one spin lies at Γ. r²SCAN puts the filled 5f levels of neptunium and plutonium too high and the empty ones too low, so the real gap may be much wider than r²SCAN's, as it was by 1.5 to 2 eV in our tests of three dioxides. Here k is in the reciprocal axes of the conventional cell.", "Spin–orbit coupling changes the gap by at most a third, and on average narrows the direct gaps by under a third of the least one, so the bands are taken not to be inverted by it. Its band edges weren't searched for again with spin–orbit coupling, so its gap with that may be too wide."]}, "run_times": {"relaxation_and_ground_state": ["The learned potential PET-OMat, first guess at the structure, which DFT may not use (16 atoms): 13 s on 4 vCPUs (AMD EPYC).", "r²SCAN+rVV10 single point, 37 runs (spin-polarised): from 86 s (16 atoms, 32 k-points, light settings) to 98 min (32 atoms, 16 k-points, light settings) on 16 vCPUs, summing to 7.4 h.", "r²SCAN+rVV10 single point (32 atoms, 36 k-points, spin-polarised): 28 min on 32 vCPUs (AMD EPYC).", "r²SCAN+rVV10 relaxation, with its SCF unconverged, 7 runs (spin-polarised): from 4.2 min (16 atoms, 12 k-points) to 13 min (32 atoms, 40 k-points) on 16 vCPUs, summing to 46 min.", "r²SCAN+rVV10 relaxation, 6 runs (spin-polarised): from 15 min (16 atoms, 80 k-points, 6 steps) to 2.3 h (32 atoms, 16 k-points, 10 steps) on 32 vCPUs, summing to 6.4 h.", "r²SCAN+rVV10 relaxation, 3 runs (16 atoms, spin-polarised): from 6.7 min (12 k-points, 3 steps) to 28 min (12 k-points, 5 steps) on 16 vCPUs, summing to 48 min.", "r²SCAN+rVV10 single point, with its SCF unconverged, 6 runs (16 atoms, spin-polarised, light settings): from 2.2 min (32 k-points) to 9.4 min (45 k-points) on 16 vCPUs, summing to 28 min.", "r²SCAN+rVV10 single point with band energies, 3 runs (16 atoms, spin-polarised): from 7.2 min (24 k-points, bands at 13 k-points) to 26 min (80 k-points, bands at 86 k-points) on 16 vCPUs (Intel Xeon), summing to 56 min.", "r²SCAN+rVV10+SOC single point with band energies (16 atoms, 24 k-points, bands at 13 k-points): 12 min on 16 vCPUs (AMD EPYC).", "Together these used 388 vCPU-hours."]}}